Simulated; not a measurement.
{"formula": "Sr3ZnAl4", "space_group": "Pmmn", "property": "Bader charges", "method": {"name": "r²SCAN, with Bader's analysis of the density", "program": "our DFT code", "known_error": "In our tests on over 100 crystals, our DFT code's and VASP's mean charges of an element differed by 0.01 e in the median, and by about 0.3 e at most, in perchlorates, where our DFT code's match a calculation with all the electrons."}, "notes": ["Sites are numbered by element in the order of the structure's list, and are given only where an element's atoms differ by 0.05 e or more.", "A Bader charge is not an oxidation state: in a salt it's usually smaller, and in an alloy it also counts how the atoms share the space.", "Our own script averages the atoms' charges, and gives any maximum of the density on a bond between two like atoms of a non-metal or metalloid to those atoms.", "Electrons between the atoms, as in an electride, count as an atom's unless the density has a maximum there."], "structure": {"origin_choice": 2, "cell": {"a": 5.919, "b": 12.302, "c": 6.164}, "sites": [["Sr", "2a", 0.25, 0.25, 0.033], ["Sr", "4e", 0.25, 0.5067, 0.6931], ["Zn", "2b", 0.25, 0.75, 0.8204], ["Al", "4e", 0.25, 0.6377, 0.1878], ["Al", "4f", 0.0057, 0.25, 0.5269]], "relaxed_in": "r²SCAN", "starting_structure": "a calculated one from the Alexandria database"}, "values": {"mean_charges_e": {"Sr": 1.3, "Zn": -1.39, "Al": -0.63}, "charges_of_unlike_sites_e": {"Al1": -0.79, "Al2": -0.47}, "mean_basin_volumes_Å3": {"Sr": 22.7, "Zn": 28.0, "Al": 32.1}}, "ground_state": {"method": "r²SCAN", "program": "our DFT code", "energy_above_hull_meV_per_atom": 14, "magnetic_order": "none"}, "run_times": {"this_property": ["Our DFT code, r²SCAN single point with Bader charges (16 atoms, 196 k-points): 14 s on 16 vCPUs (AMD EPYC)."]}}